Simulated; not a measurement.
{"formula": "Ag3TeSe", "space_group": "R32", "property": "orbital make-up of the electronic states", "method": {"name": "r²SCAN, with Löwdin's projections of the states", "program": "our DFT code", "known_error": "In our tests on 61 crystals, our DFT code and VASP agreed within 0.05 eV on a centre and 1 point on a share nine times in ten, but another choice of orbitals often changes a share by 10 to 60% of itself, and typically moves a centre by 0.1 eV, or by 0.3 for an early metal's d and 0.7 for a metal's p."}, "notes": ["Our DFT code projects the states on free atoms' orbitals, made orthogonal by Löwdin's method, and our own script averages over energy, so counts and shares are approximate.", "A shell's centre is the mean energy of the middle 80% of its filled states, over all its element's atoms, and its marks are the means around their 10% and 90% points. Its count includes its share of the bonds, so a formally empty shell has one too.", "Energies are from the Fermi level, and states are counted down to −12 eV, or −17 for Te 5s, Te 5p and Se 4p. A shell may have gaps between its marks, so its centre is a mean and needn't be a level. Weight in a distant band can pull a mark far out, and the centre too.", "Densities of states are of both spins, and are converged to about 5%, except beside narrow peaks and in dips. Those at the Fermi level are averaged over about 0.1 eV, so beside a steep edge they take in its tail.", "The rest of the states lies in shells that aren't named, such as most elements' outer s, or in no orbital, as between the atoms. Most metals' empty p shells aren't projected on, so their neighbours' counts and shares take in part of that weight.", "These states are calculated without spin–orbit coupling, which would split Se 4p and Te 5p.", "The remaining notes are on the crystal's structure and ground state.", "r²SCAN puts Cu's and Ag's filled d levels too high, so such a compound's gap is typically 0.6 to 1.1 eV too narrow, and can close."], "values": {"filled_shells": {"Ag 4d": {"electrons_per_atom": 9.8, "centre_eV": -4.15, "lower_mark_eV": -5.3, "upper_mark_eV": -2.8}, "Te 5s": {"electrons_per_atom": 1.9, "centre_eV": -11.4, "lower_mark_eV": -12.0, "upper_mark_eV": -6.7}, "Te 5p": {"electrons_per_atom": 4.5, "centre_eV": -2.85, "lower_mark_eV": -5.5, "upper_mark_eV": -0.4}, "Se 4p": {"electrons_per_atom": 4.8, "centre_eV": -2.81, "lower_mark_eV": -5.4, "upper_mark_eV": -0.5}}, "states_at_the_fermi_level_per_eV_per_atom": 0.18, "mean_states_per_eV_per_atom_in_ranges_from_the_fermi_level": {"−1.5 to 0 eV": 0.6, "−0.3 to 0 eV": 0.42, "0 to 0.3 eV": 0.34, "0 to 1.5 eV": 0.14}, "shares_at_the_fermi_level_percent": {"Te 5p": 40, "Se 4p": 33, "Ag 4d": 20, "Te 5s": 1, "the rest": 5}, "states_at_the_fermi_level_per_eV_per_atom_of_its_element": {"Ag 4d": 0.061, "Te 5s": 0.008, "Te 5p": 0.37, "Se 4p": 0.3}}, "structure": {"cell": {"a": 7.205, "c": 15.754}, "sites": [["Ag", "18f", 0.0256, 0.2572, 0.2467], ["Te", "6c", 0, 0, 0.0998], ["Se", "6c", 0, 0, 0.3782]], "relaxed_in": "r²SCAN", "starting_structure": "a calculated one from the Alexandria database"}, "ground_state": {"method": "r²SCAN", "program": "our DFT code", "energy_above_hull_meV_per_atom": 40, "magnetic_order": "none"}, "notes_on_the_results": {"notes": ["Within 1.5 eV of the Fermi level the density of states, per eV and atom and averaged over about 0.1 eV, is highest (0.80) at −1.10 eV. Within 1.5 eV of the Fermi level it is lowest (0.005) at +1.05 eV."]}, "run_times": {"this_property": ["Our DFT code, r²SCAN single point with density of states (10 atoms, 6×6×6 k-mesh, 12×12×12 k-mesh for the density of states): 46 s on 16 vCPUs (AMD EPYC)."]}}